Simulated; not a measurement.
{"formula": "Li2WO3(TeO3)", "space_group": "P2_1/c", "property": "an insulator's quasiparticle gap, as photoemission measures it", "method": {"name": "a repeat of G₀W₀, starting from the crystal as relaxed in r²SCAN", "program": "VASP 6.6.1", "settings": {"start": "r²SCAN"}, "as_run": ["G₀W₀ was repeated only on a coarser k-mesh and with the smaller bases, with no estimate of the repeat's own error. The corrections for finer meshes and for the largest basis are our DFT code's in both results, and are unchecked."], "by_quantity": ["band gap, least direct gap: G₀W₀ from r²SCAN"], "the_first_calculation_in_general": "One step of many-body perturbation theory corrects a starting functional's band edges for screened exchange and correlation. Excitons, phonons and spin–orbit coupling, which usually lower absorption edges, are left out. Started from r²SCAN it averaged 0.1 eV above 24 simple solids' measured gaps, and started from HSE06 0.3, scattering by 0.2. From r²SCAN, shallow filled d levels left gaps too narrow, by 1.4 eV in CuCl and 0.5 in ZnO, probably partly because our basis is incomplete. Our DFT code calculates the quasiparticle levels. Our own scripts extrapolate them in plane waves and k-points, interpolate the corrections onto the crystal's denser bands, and for heavy atoms may estimate spin–orbit coupling from its effect in r²SCAN."}, "caution": "Some of these results are doubtful; see the notes after them.", "structure": {"cell": {"a": 5.39, "b": 12.977, "c": 8.507, "beta": 124.83}, "sites": [["Li", "4e", 0.0423, 0.0674, 0.2391], ["Li", "4e", 0.262, 0.1449, 0.0192], ["W", "4e", 0.4756, 0.0926, 0.7567], ["Te", "4e", 0.1805, 0.7041, 0.932], ["O", "4e", 0.1582, 0.0564, 0.7629], ["O", "4e", 0.1928, 0.6924, 0.7092], ["O", "4e", 0.2214, 0.2486, 0.6917], ["O", "4e", 0.3058, 0.0211, 0.1622], ["O", "4e", 0.314, 0.0928, 0.5087], ["O", "4e", 0.3299, 0.6569, 0.4678]], "relaxed_in": "r²SCAN", "starting_structure": "a measured one from the Crystallography Open Database"}, "values": {"band_gap_by_G₀W₀_from_r²SCAN_in_eV": 5.85, "least_direct_gap_by_G₀W₀_from_r²SCAN_in_eV": 5.86, "excess_of_the_least_direct_gap_over_the_band_gap_by_G₀W₀_from_r²SCAN_in_eV": 0}, "notes_on_the_results": {"notes": ["VASP repeated G₀W₀ from r²SCAN on the ground state's structure, with its own PAW files, on 2 k-points. A band edge lies off that mesh, so the two codes are taken to differ there as they do on it. VASP also repeated the runs that extrapolate the basis, up to a cutoff of 165 eV in the screening, on a coarse mesh. The corrections for finer meshes and higher cutoffs are our DFT code's.", "Band gap by G₀W₀: 5.85 eV with VASP's runs in place of those of our DFT code, against 5.79 from our DFT code alone.", "G₀W₀ was repeated only on a coarser k-mesh and with the smaller bases, with no estimate of the repeat's own error. The corrections for finer meshes and for the largest basis are our DFT code's in both results, and are unchecked."]}, "run_times": {"this_calculation": ["VASP, G₀W₀@r²SCAN quasiparticle energies with their ground state, 2 runs (40 atoms, 2 k-points): 23 min (1,264 bands, 100 eV screening cutoff) and 24 min (1,360 bands, 105 eV screening cutoff) on 16 vCPUs (Intel Xeon).", "VASP, G₀W₀@r²SCAN quasiparticle energies with their ground state (40 atoms, 2 k-points, 2,520 bands, 165 eV screening cutoff): 63 min on 60 vCPUs (AMD EPYC).", "Together these used 75 vCPU-hours."]}}